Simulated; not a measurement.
{"formula": "PbReO4Cl", "space_group": "Pmn2_1", "property": "lattice thermal conductivity", "of": {"temperature_K": 300}, "method": {"name": "the phonons' Boltzmann equation with three-phonon, four-phonon and isotope scattering, and wave-like tunnelling between branches, on forces from r²SCAN", "program": "The DFT code, phono3py 4.13 and FourPhonon 1.3, with our own scripts for the force constants", "known_error": "In our tests near 300 K, some in PBEsol, crystals that were too anharmonic for this method or had imaginary modes came out at 0.3 to 4 times the measured value."}, "notes": ["Wavevectors q are in the reciprocal axes of the conventional cell.", "The vibrations are calculated without spin–orbit coupling, which can shift them with such heavy atoms.", "The remaining notes are on the crystal's structure and ground state.", "The gap in r²SCAN is typically 20 to 30% too narrow, by our tests.", "With spin–orbit coupling a gap in r²SCAN is usually too narrow, so it needn't be nearer the real one than the gap without."], "caution": "Some of these results are doubtful; see the notes after them.", "structure": {"cell": {"a": 5.718, "b": 9.446, "c": 4.516}, "sites": [["Pb", "2a", 0, 0.1774, 0], ["Re", "2a", 0, 0.6301, 0.0079], ["O", "2a", 0, 0.4559, 0.8926], ["O", "2a", 0, 0.6291, 0.3868], ["O", "4b", 0.2483, 0.2807, 0.3981], ["Cl", "2a", 0, 0.9632, 0.4337]], "relaxed_in": "r²SCAN", "starting_structure": "a measured one from the Crystallography Open Database"}, "values": {"conductivity_W_per_m_K": null}, "ground_state": {"method": "r²SCAN", "program": "dft", "energy_above_hull_meV_per_atom": 0, "magnetic_order": "none"}, "notes_on_the_results": {"notes": ["The conductivity isn't settled, since the calculation gives its phonons a mean width of 11.8% of their frequencies, which is too wide for the method, whose limit is 8%. That width may be the method's error, since the crystal has stiff bonds, with phonons up to 1018 cm⁻¹, and where such bonds swing, as in a molecular ion, this method can overstate four-phonon scattering. Without four-phonon scattering, whose calculated rates are unsure once they are so high, the mean width would be 7.0%. The fitted force constants give no imaginary phonon.", "The solution itself came to 0.65 W/(m K), as a mean over directions. That and the figures below may be far off, and count as no values. In our tests, crystals that were too anharmonic mostly came out at 0.4 to 0.9 times their measured conductivities, but CuI at 4 times. The force constants were fitted to the forces in 100 randomly displaced supercells, with Born charges found by perturbation theory with r²SCAN.", "By direction, the solution came to 0.66 W/(m K) along a, 0.50 along b and 0.79 along c.", "The heat capacity is 1.89 MJ/(m³ K). In displacements as large as classical thermal motion's, the cubic forces are 14% of the harmonic ones. The strongest bonds set that figure, which says little of a loosely held atom. Over all the modes, most of which carry little heat, the phonons' widths are on average 11.8% of their frequencies, and would be 7.0% without four-phonon scattering. Four-phonon collisions make 28% of the scattering of those that carry the heat.", "Half of the heat is carried by phonons below 40 cm⁻¹, and nine tenths below 349, in a spectrum that reaches 1018 and whose widest gap runs from 373 to 864. Half is carried by free paths of over 1.5 nm, in modes that hold 3.2% of the heat capacity. Half is carried by phonons that are faster than 1.3 km/s, and half by those that live longer than 1.4 ps. These medians follow whichever modes still carry the heat, so more scattering can raise them.", "By frequency, in steps of 50 cm⁻¹ from zero, the shares of the heat are 57, 9, 9, 7, 0, 0, 8 and 7%, with 3% above 400. By branch, counted from the lowest at each wavevector, the first 6 carry 13, 17, 18, 5, 4 and 1%, and the other 36 together 41%.", "These are the 8 modes with the largest shares of the heat on this mesh of 585 wavevectors, each with its number of equivalent wavevectors, its frequency, speed and lifetime, and their joint share: branch 3 at q = (0, 0, 1/13), ×2, 17 cm⁻¹, 2.9 km/s, 24 ps, 4.9%; branch 3 at q = (1/9, 0, 0), ×2, 19 cm⁻¹, 2.8 km/s, 9.5 ps, 2.2%; branch 3 at q = (0, 1/5, 0), ×2, 23 cm⁻¹, 3.1 km/s, 5.7 ps, 1.8%; branch 3 at q = (1/9, 0, 1/13), ×4, 23 cm⁻¹, 2.5 km/s, 4.9 ps, 1.5%; branch 1 at q = (1/9, 1/5, 1/13), ×8, 16 cm⁻¹, 1.5 km/s, 7.3 ps, 1.5%; branch 3 at q = (0, 1/5, 1/13), ×4, 27 cm⁻¹, 2.7 km/s, 3.7 ps, 1.5%; branch 2 at q = (1/9, 1/5, 1/13), ×8, 19 cm⁻¹, 1.6 km/s, 5.9 ps, 1.4%; branch 2 at q = (0, 1/5, 1/13), ×4, 14 cm⁻¹, 1.5 km/s, 11 ps, 1.4%. The modes nearest Γ also stand for the longer waves that the mesh misses, so their shares, and those of the lowest frequencies, depend on the mesh. The four-phonon rates are sampled at random, so the lifetime and share of a mode that is scattered mostly that way can be far off.", "It would be 27% higher without four-phonon scattering, the same with one isotope of each element, and the same by relaxation times. Tunnelling between modes gives 45% of it, or 0.30 W/(m K), which is left out of the shares of the heat above. Our own correction for the longest sound waves, which phono3py's mesh samples poorly, gives 6% of the conductivity. In grains of 100 nm, whose walls scatter every phonon, it is 0.62 W/(m K), or 95% as much. That includes 0.30 W/(m K) of tunnelling, which was calculated again with the walls' scattering added to the modes' widths. Of the heat in those grains, tunnelling aside, half is carried below 44 cm⁻¹ and nine tenths below 353, and the lowest three branches carry 45%. With tunnelling, the conductivity within such a grain is 0.64 W/(m K) along a, 0.48 along b and 0.75 along c. Tunnelling isn't calculated again for the mean values without four-phonon scattering and with one isotope of each element, but is held at 0.30 W/(m K).", "By the fitted force constants, the lowest optical mode at Γ is 33 cm⁻¹, moving the atoms mostly along a, with 86% of its kinetic energy on Pb; and the lowest mode of the waves that double the cell, at q = (0, 1/2, 0), is 16 cm⁻¹, moving the atoms mostly along a, with 52% of its kinetic energy on Pb, 36% on Re and 12% on O. Under 40 cm⁻¹ the fit can be off by tens of cm⁻¹, and can hide a weak instability. A mode can be low because its atoms are heavy, so these shares needn't show which atom is held most loosely.", "At 300 K its phonons are strongly damped. Heat then also shifts their frequencies, which is left out, and can change the value by a third or more. The widths and the four-phonon share may be too high, and the conductivity too low, since the crystal has stiff bonds, with phonons up to 1018 cm⁻¹, and where such bonds swing, as in a molecular ion, this method can overstate four-phonon scattering.", "A separate calculation of its harmonic spectrum, by frozen waves, found no imaginary mode at its own wavevectors."]}, "run_times": {"this_property": ["Drawing of randomly displaced supercells: 2 s on 4 vCPUs (AMD EPYC).", "r²SCAN single point, 32 runs: from 21 s (42 atoms, 6 k-points) to 32 s (42 atoms, 2×2×2 k-mesh) on 4 vCPUs (AMD EPYC), summing to 14 min.", "r²SCAN single point, 72 runs: from 9 s (56 atoms, 6 k-points) to 27 s (70 atoms, 6 k-points) on 16 vCPUs, summing to 16 min.", "r²SCAN DFPT permittivity and Born charges with their ground state (14 atoms, 40 k-points, further k-points of its own for the field's response): 14 s on 16 vCPUs (AMD EPYC).", "phono3py and FourPhonon, phonon Boltzmann transport with three-phonon scattering and randomly sampled four-phonon processes, after a fit of force constants to given forces (14 atoms, 585 three-phonon q-points): 4.9 min on 16 vCPUs (Intel Xeon).", "Together these used 6.5 vCPU-hours."]}}